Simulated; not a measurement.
{"formula": "SrTaF7", "space_group": "P2_1/m", "property": "Bader charges", "method": {"name": "r²SCAN, with Bader's analysis of the density", "program": "our DFT code", "known_error": "In our tests on over 100 crystals, our DFT code's and VASP's mean charges of an element differed by 0.01 e in the median, and by about 0.3 e at most, in perchlorates, where our DFT code's match a calculation with all the electrons."}, "notes": ["Sites are numbered by element in the order of the structure's list, and are given only where an element's atoms differ by 0.05 e or more.", "A Bader charge is not an oxidation state: in a salt it's usually smaller, and in an alloy it also counts how the atoms share the space.", "Our own script averages the atoms' charges, and gives any maximum of the density on a bond between two like atoms of a non-metal or metalloid to those atoms.", "The values leave out spin–orbit coupling.", "The remaining notes are on the crystal's structure and ground state.", "The gap of a halide in r²SCAN is typically 25 to 35% too narrow, by our tests."], "values": {"mean_charges_e": {"Sr": 1.78, "Ta": 3.3, "F": -0.73}, "charges_of_unlike_sites_e": {"F1": -0.7, "F2": -0.74, "F3": -0.72, "F4": -0.75, "F5": -0.7}, "mean_basin_volumes_Å3": {"Sr": 16.3, "Ta": 8.6, "F": 13.3}}, "structure": {"cell": {"a": 4.874, "b": 7.219, "c": 6.717, "beta": 94.31}, "sites": [["Sr", "2e", 0.0314, 0.25, 0.3168], ["Ta", "2e", 0.4644, 0.25, 0.7817], ["F", "2e", 0.1667, 0.25, 0.9541], ["F", "2e", 0.5839, 0.25, 0.5054], ["F", "2e", 0.6486, 0.25, 0.0518], ["F", "4f", 0.1925, 0.0758, 0.6412], ["F", "4f", 0.3235, 0.5266, 0.2153]], "relaxed_in": "r²SCAN", "starting_structure": "a calculated one from the Materials Project"}, "ground_state": {"method": "r²SCAN", "program": "our DFT code", "energy_above_hull_meV_per_atom": 0, "magnetic_order": "none"}, "run_times": {"this_property": ["Our DFT code, r²SCAN single point with Bader charges (18 atoms, 168 k-points): 5 s on 16 vCPUs (AMD EPYC)."]}}